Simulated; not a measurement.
{"formula": "SrWO4", "space_group": "Cmc2_1", "property": "elastic stiffness", "method": {"name": "r²SCAN, from the stresses under small strains with the atoms relaxed, at 0 K", "program": "dft", "known_error": "In our tests of r²SCAN on semiconductors and insulators without moments, the bulk modulus was typically 6% from the measured one (167 crystals), and the shear modulus 4%, mostly too high (57)."}, "notes": ["The values leave out spin–orbit coupling.", "The remaining notes are on the crystal's structure and ground state.", "The gap in r²SCAN is typically 20 to 30% too narrow, by our tests."], "caution": "Some of these results are doubtful; see the notes after them.", "structure": {"cell": {"a": 3.872, "b": 14.519, "c": 5.753}, "sites": [["Sr", "4a", 0, 0.1593, 0], ["W", "4a", 0, 0.4103, 0.0429], ["O", "4a", 0, 0.0807, 0.5721], ["O", "4a", 0, 0.3069, 0.2346], ["O", "4a", 0, 0.343, 0.7848], ["O", "4a", 0, 0.4747, 0.3837]], "relaxed_in": "r²SCAN", "starting_structure": "a calculated one from the Alexandria database"}, "values": {"bulk_modulus_GPa": null, "shear_modulus_GPa": null, "young_modulus_GPa": null, "poisson_ratio": null, "elastically_stable": null, "elastic_constants_GPa": null, "density_g_per_cm3": 6.89}, "measured": ["Measured on SrWO4 (scheelite, I41/a): density 6.35 g/cm³ (calculated from X-ray cell).", "Measured on SrWO4 (tetragonal, I41/a): density 6.372 g/cm³ (X-ray)."], "ground_state": {"method": "r²SCAN", "program": "dft", "energy_above_hull_meV_per_atom": 99, "magnetic_order": "none"}, "notes_on_the_results": {"notes": ["A strain of about 1% moves atoms by up to 0.16 Å, and that cell ends about 4 meV per atom below the relaxed crystal. So the crystal is unstable, or only a small barrier keeps it from a lower structure, and there are no reliable elastic constants. Atoms of the site W move furthest, one of them roughly along a, under the strain ε₃ = −1%, ε₆ = +1.5% (x along a and y in the plane of a and b).", "A linear fit to the stresses all the same gives, in GPa, C₁₁ = 375, C₁₂ = 52.3, C₁₃ = 125, C₂₂ = 127, C₂₃ = 63.0, C₃₃ = 158, C₄₄ = 20.3, C₅₅ = 91.1, C₆₆ = 35.0 (atoms relaxed under strains of about 1%, x along a and y in the plane of a and b). Hill's mean of those gives a bulk modulus of 113 GPa and a shear modulus of 47.9 GPa. These numbers may be far off, and don't count as results.", "That fit includes the lower structure's stress, so its numbers aren't this crystal's.", "The remaining notes are on the crystal's structure and ground state.", "The crystal lies 99 meV per atom above another structure of this formula, one from the Materials Project in space group I4_1/a."]}, "run_times": {"this_property": ["r²SCAN relaxation in a fixed cell for the elastic constants, 6 runs (12 atoms, 144 k-points): from 17 s (6 steps) to 25 s (9 steps) on 16 vCPUs (AMD EPYC), summing to 2.0 min."]}}